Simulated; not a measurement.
{"formula": "La2Ru2Sn2N", "space_group": "C2/m", "property": "relaxed structure and formation energy", "method": {"name": "r²SCAN", "program": "dft", "known_error": "On alloys and other crystals with few anions or none in our tests, it missed measured formation enthalpies by 0.05 eV per atom and volumes by 1.5% on average. Its competing phases and elements may have used any of our builds. Put on one zero, their energies agreed within 0.13 meV per atom in nine of ten, but about one magnetic run in fifty ended in another state."}, "notes": ["A learned potential took the relaxation's first steps, and DFT finished it. No distortion of lower symmetry was looked for, except any that an order of spins or orbitals brings, so the crystal may be unstable against one.", "The values with spin–orbit coupling rest on a further run, with no atom moved. All the others leave it out.", "The hull is built from a list of measured and predicted phases of these elements, in the same method. Most of those were relaxed by a learned potential and then loosely by DFT, which in a few left the potential's cell as it was.", "In our tests the cohesive energies of 22 transition metals missed by 0.4 eV per atom on average, and a compound carries its elements' errors in proportion.", "The states at the Fermi level are averaged over about 0.1 eV.", "Our list of phases has no other structure of this formula, so none was compared."], "values": {"formation_energy_eV_per_atom": -0.704, "energy_above_hull_meV_per_atom": 74, "cohesive_energy_eV_per_atom": 5.24, "band_gap_eV": 0.0, "states_at_fermi_level_per_eV_per_atom": 0.51, "unenhanced_sommerfeld_coefficient_mJ_per_K2_per_mol_of_atoms": 1.21, "density_g_per_cm3": 7.96, "volume_Å3_per_atom": 21.8, "magnetic_order": "none", "formation_energy_with_spin_orbit_eV_per_atom": -0.706, "band_gap_with_spin_orbit_eV": 0.0, "states_at_fermi_level_with_spin_orbit_per_eV_per_atom": 0.5, "dimensions_of_bonding": 3, "is_polar": false, "nearest_neighbours_Å": {"Ru–N": 1.87, "Ru–Sn": 2.66, "La–N": 2.77}, "neighbours": {"La": "2 N at 2.77 Å (100° apart), 4 Ru (2 at 3.16 and 2 at 3.52 Å), 5 Sn (1 at 3.27, 2 at 3.41 and 2 at 3.43 Å) and 1 La at 3.55 Å [1 more Sn at 3.93 Å]", "Ru": "1 N at 1.87 Å, 3 Sn (2 at 2.66 and 1 at 2.67 Å), 4 La (2 at 3.16 and 2 at 3.52 Å) and 2 Ru at 3.23 Å", "Sn": "3 Ru (2 at 2.66 and 1 at 2.67 Å), 1 Sn at 3.19 Å and 5 La (1 at 3.27, 2 at 3.41 and 2 at 3.43 Å) [1 more La at 3.93 Å]", "N": "2 Ru at 1.87 Å (180° apart) and 4 La at 2.77 Å [NRu₂La₄ octahedron, angles 80 to 100°]"}, "lowest_mixture_of_other_formulas": [{"formula": "La2RuSn4", "space_group": "Pnma", "share_of_atoms": 0.5, "formation_energy_eV_per_atom": -0.681, "structure_is_by_analogy": true}, {"formula": "LaN", "space_group": "I4mm", "share_of_atoms": 0.286, "formation_energy_eV_per_atom": -1.531, "structure_is_from": "our own calculations"}, {"formula": "Ru", "share_of_atoms": 0.214}], "energy_above_that_mixture_meV_per_atom": 74}, "structure": {"cell": {"a": 11.909, "b": 4.26, "c": 7.614, "beta": 127.8}, "sites": [["La", "4i", 0.4505, 0, 0.7279], ["Ru", "4i", 0.1791, 0, 0.0651], ["Sn", "4i", 0.1657, 0, 0.702], ["N", "2a", 0, 0, 0]], "relaxed_in": "r²SCAN", "before_relaxation": {"source": "a calculated one from the Alexandria database", "space_group": "C2/m", "cell": {"a": 11.935, "b": 4.265, "c": 7.624, "beta": 127.44}, "sites": [["La", "4i", 0.4523, 0, 0.7307], ["Ru", "4i", 0.1803, 0, 0.0653], ["Sn", "4i", 0.1645, 0, 0.6973], ["N", "2a", 0, 0, 0]]}}, "notes_on_the_results": {"notes": ["The formation energy is relative to double hcp La, hcp Ru, grey Sn and N₂ molecules.", "The LaN in the mixture lies 12 meV per atom below a measured form, which is in space group Fm-3m (COD 1537959).", "No lower state came from starting with parallel or opposed spins."]}, "run_times": {"relaxation_and_ground_state": ["The learned potential PET-MAD, first guess at the structure, which DFT may not use (7 atoms): 13 s on 4 vCPUs (AMD EPYC).", "r²SCAN single point, 9 runs (7 atoms): from 12 s (240 k-points, light settings) to 33 s (240 k-points, spin-polarised, light settings) on 4 vCPUs (AMD EPYC), summing to 3.0 min.", "r²SCAN single point, 4 runs (14 atoms, 120 k-points, spin-polarised, light settings): 9 to 12 s each on 16 vCPUs (AMD EPYC), summing to 41 s.", "r²SCAN relaxation (7 atoms, 288 k-points, 7 steps): 12 s on 16 vCPUs (AMD EPYC).", "r²SCAN single point with band energies (7 atoms, 288 k-points, bands at 418 k-points): 14 s on 16 vCPUs (AMD EPYC).", "r²SCAN single point with density of states (7 atoms, 135 k-points, 1,080-point k-mesh for the density of states): 12 s on 16 vCPUs (AMD EPYC).", "r²SCAN+SOC single point with density of states (7 atoms, 135 k-points, 1,080-point k-mesh for the density of states): 30 s on 16 vCPUs (AMD EPYC).", "Together these used 42 vCPU-minutes."]}}